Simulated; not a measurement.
{"formula": "NaBaP3O6N3H3", "space_group": "C2/m", "property": "elastic stiffness", "method": {"name": "r²SCAN, from the stresses under strains of about 1% with the atoms relaxed, at 0 K", "program": "dft", "known_error": "In our tests of r²SCAN on semiconductors and insulators without moments, the bulk modulus was typically 6% from the measured one (167 crystals), and the shear modulus 4%, mostly too high (57)."}, "notes": ["The constants are the independent ones, in Voigt's notation, with x along a and y in the plane of a and b.", "The first three moduli are a polycrystal's, as Hill's means of Reuss's and Voigt's bounds, and they give the sound speeds and the Debye temperature. The hydrostatic bulk modulus is a single crystal's, in the limit of zero pressure. The minimum conductivity is Cahill's estimate of what vibrations alone would carry in the same solid fully disordered, at high temperature, and isn't the crystal's.", "An elastically stable crystal can still have unstable vibrations.", "The remaining notes are on the crystal's structure and ground state.", "The gap in r²SCAN is typically 20 to 30% too narrow, by our tests."], "structure": {"cell": {"a": 10.831, "b": 10.33, "c": 7.923, "beta": 115.48}, "sites": [["Na", "4g", 0, 0.1787, 0], ["Ba", "4i", 0.4311, 0, 0.1933], ["P", "4i", 0.1994, 0, 0.4152], ["P", "8j", 0.2061, 0.1427, 0.7409], ["O", "4i", 0.1084, 0, 0.208], ["O", "4i", 0.3512, 0, 0.4741], ["O", "8j", 0.1176, 0.2436, 0.7701], ["O", "8j", 0.1403, 0.3492, 0.1584], ["N", "4i", 0.166, 0, 0.8108], ["N", "8j", 0.1595, 0.1284, 0.5111], ["H", "4i", 0.0669, 0, 0.7951], ["H", "8j", 0.0787, 0.1831, 0.4251]], "relaxed_in": "r²SCAN", "starting_structure": "a measured one from the Crystallography Open Database"}, "values": {"bulk_modulus_GPa": 50.3, "shear_modulus_GPa": 25.7, "young_modulus_GPa": 65.8, "poisson_ratio": 0.28, "elastically_stable": true, "elastic_constants_GPa": {"C11": 81.4, "C12": 32.6, "C13": 30.5, "C22": 105, "C23": 26.9, "C33": 92.3, "C44": 21.6, "C55": 32.2, "C66": 17.5, "C15": 11.2, "C25": -2.9, "C35": 5.5, "C46": -0.4}, "density_g_per_cm3": 3.27, "hydrostatic_bulk_modulus_GPa": 49.6, "bulk_modulus_bounds_GPa": [49.6, 50.9], "shear_modulus_bounds_GPa": [24.5, 26.8], "universal_anisotropy_index": 0.5, "bulk_over_shear_modulus": 1.96, "young_moduli_along_x_y_z_GPa": [62.1, 87.2, 78.3], "linear_compressibilities_along_x_y_z_per_TPa": [8.14, 5.15, 6.85], "longitudinal_sound_speed_km_per_s": 5.08, "transverse_sound_speed_km_per_s": 2.8, "mean_sound_speed_km_per_s": 3.12, "debye_temperature_K": 408, "minimum_lattice_thermal_conductivity_W_per_m_K": 1.1}, "ground_state": {"method": "r²SCAN", "program": "dft", "energy_above_hull_meV_per_atom": 0, "magnetic_order": "none"}, "run_times": {"this_property": ["r²SCAN relaxation in a fixed cell for the elastic constants, 9 runs (34 atoms, 48 k-points): from 17 s (4 steps) to 37 s (7 steps) on 16 vCPUs (AMD EPYC), summing to 4.3 min."]}}